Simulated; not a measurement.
{"formula": "ScRu3C", "space_group": "Pm-3m", "property": "shifts of the vibrations at Γ with pressure", "method": {"name": "harmonic modes at Γ, from force constants by perturbation theory in r²SCAN, in cells with 2% less and more volume, with the shape and atoms relaxed", "program": "The DFT code, with our own scripts for the modes and their slopes", "known_error": "In our only test on a metal, Sb, the slope was nearly twice the measured one, while in 14 insulators without moments, half of 62 measured slopes, all under 10 cm⁻¹ per GPa, were met within 0.4."}, "notes": ["A Grüneisen parameter is −d ln ν/d ln V, and a slope is that times the frequency over the bulk modulus, both at zero pressure and 0 K.", "In our tests, two codes' Grüneisen parameters differed by up to 0.15 for lines above 170 cm⁻¹, and mostly by up to 0.4 for those from 90 to 150, and none under 90 was compared. For a line near 90 cm⁻¹ that pressure softens fast, they were −5.9 and −4.4.", "In our tests on 20 non-magnetic metals in r²SCAN, 1.5 times the k-points along each axis changed the highest line's Grüneisen parameter by 3% or less in 18, and by 10 and 14% in the other two.", "The k-points can move a metal's low modes far: in our tests a denser mesh raised one by half in one metal, and made a large imaginary one real in another."], "caution": "Some of these results are doubtful; see the notes after them.", "structure": {"cell": {"a": 4.056}, "sites": [["Sc", "1a", 0, 0, 0], ["Ru", "3c", 0, 0.5, 0.5], ["C", "1b", 0.5, 0.5, 0.5]], "relaxed_in": "r²SCAN", "starting_structure": "a calculated one from the Materials Project"}, "values": {"highest_mode_slope_cm-1_per_GPa": 5.5, "highest_mode_gruneisen_parameter": 2.65, "least_gruneisen_parameter_of_modes_from_50_cm-1": 1.5, "modes": [{"frequency_cm-1": 137, "symmetry": "T2u", "allowed_in": "neither Raman nor infrared", "gruneisen_parameter": 1.9, "slope_cm-1_per_GPa": 1.0, "kinetic_energy_and_motion": "Ru 100%"}, {"frequency_cm-1": 154, "symmetry": "T1u", "allowed_in": "infrared", "gruneisen_parameter": 1.5, "slope_cm-1_per_GPa": 0.9, "kinetic_energy_and_motion": "Ru 89%"}, {"frequency_cm-1": 217, "symmetry": "T1u", "allowed_in": "infrared", "gruneisen_parameter": 2.2, "slope_cm-1_per_GPa": 1.9, "kinetic_energy_and_motion": "Sc 87%"}, {"frequency_cm-1": 519, "symmetry": "T1u", "allowed_in": "infrared", "gruneisen_parameter": 2.65, "slope_cm-1_per_GPa": 5.5, "kinetic_energy_and_motion": "C 86%; stretches Ru–C"}], "bulk_modulus_GPa": 252}, "ground_state": {"method": "r²SCAN", "program": "dft", "energy_above_hull_meV_per_atom": 0, "magnetic_order": "none"}, "notes_on_the_results": {"notes": ["If it's really a metal, free electrons largely hide the infrared lines.", "A separate calculation of its harmonic spectrum, by frozen waves, found no imaginary mode at its own wavevectors."]}, "run_times": {"this_property": ["r²SCAN relaxation in a fixed cell, 3 runs (5 atoms, 1,372 k-points, 1 step): 8 to 12 s each on 4 vCPUs (Intel Xeon), summing to 32 s.", "r²SCAN DFPT Γ-point phonons with their ground state, 3 runs (5 atoms, 1,372 k-points): 1.8 to 2.4 min each on 16 vCPUs, summing to 6.2 min.", "Together these used 1.7 vCPU-hours."]}}